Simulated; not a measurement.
{"formula": "Ba5Bi3F", "space_group": "I4/mcm", "property": "refractive index and optical absorption", "method": {"name": "r²SCAN with spin–orbit coupling, by independent particles, with the shift that would give HSE06's gap without the coupling, and without excitons, local fields or phonons", "program": "dft", "known_error": "In our tests it missed 15 measured gaps of compounds of Tl, Pb or Bi by 0.4 eV on average, mostly too low, and eight refractive indices were 4% too high."}, "notes": ["Each transition is smeared by 0.1 eV, which limits how well an onset is placed.", "The remaining notes are on the crystal's structure and ground state.", "The ground state's two gaps alone don't show whether spin–orbit coupling has inverted the bands.", "Without spin–orbit coupling, the gap in r²SCAN+rVV10 of a compound of Pb, Bi or Po can be far wider than the real one, as it is in PbTe and Bi₂Te₃.", "With spin–orbit coupling a gap in r²SCAN+rVV10 is usually too narrow, unless the bands are inverted, so it needn't be nearer the real one than the gap without."], "structure": {"cell": {"a": 9.54, "c": 15.502}, "sites": [["Ba", "4c", 0, 0, 0], ["Ba", "16l", 0.152, 0.652, 0.1434], ["Bi", "4a", 0, 0, 0.25], ["Bi", "8h", 0.3482, 0.8482, 0], ["F", "4b", 0, 0.5, 0.25]], "relaxed_in": "r²SCAN+rVV10", "starting_structure": "a calculated one from the Alexandria database"}, "values": {"refractive_index_at_long_wavelengths": 3.39, "electronic_permittivity": 11.5, "refractive_index_at_589_nm": 3.37, "refractive_index_at_589_nm_by_polarisation": {"across c": 3.32, "along c": 3.48}, "birefringence_at_long_wavelengths": 0.194, "birefringence_at_589_nm": 0.154, "abbe_number": null, "onset_of_direct_absorption_at_1_per_μm_eV": 0.69, "onset_above_band_gap_eV": 0.12, "onset_of_direct_absorption_at_10_per_μm_eV": 1.23, "direct_absorption_at_589_nm_per_μm": 32, "efficiency_of_an_ideal_solar_cell_0.5_μm_thick_by_direct_absorption_percent": 16.5}, "ground_state": {"method": "r²SCAN+rVV10", "program": "dft", "energy_above_hull_meV_per_atom": 0, "magnetic_order": "none"}, "notes_on_the_results": {"notes": ["Every transition is moved up by 0.07 eV, which without the coupling would make the least direct gap 1.04 eV, as in HSE06. The coupling narrows r²SCAN's least direct gap by 0.41 eV, to 0.56 eV, which the shift makes 0.63 eV. It narrows r²SCAN's band gap by 0.43 eV, and the same change turns the 1.00 eV in HSE06 into 0.57 eV.", "Some polarisation reaches 1 per μm at 0.66 eV, and at 0.99 eV all of them do, a spread of 0.34 eV. By axis, it is first reached at 0.66 eV across c and 0.99 eV along c.", "Up to 8 eV, the mean ε₂, smoothed by 0.1 eV, has a peak of 11 at 2.3 eV.", "Light of 589 nm lies above the direct gap, so the index there is the real part of a complex one, which we haven't tested and which can change fast with the wavelength. The mean index doesn't rise from 656 nm to 486, where it is 3.49 and 2.79, so it has no Abbe number.", "Sunlight (AM1.5G) offers 63.8 mA/cm² above the band gap of 0.57 eV, of which a film 500 nm thick on a mirror, with no reflection at its front, absorbs 59.2 by direct transitions. With only the radiative loss of a perfect absorber with that gap, a film's efficiency would be 16.5%.", "Without the coupling, by the same functional and shift, absorption would reach 1 per μm at 1.06 eV, which is 0.06 eV above its band gap of 1.00 eV; the spread between polarisations would be 0.36 eV; at 589 nm the absorption would be 26 per μm and the index 3.69; a film's efficiency would be 29.6%."]}, "run_times": {"this_property": ["r²SCAN single point, 2 runs (18 atoms): 16 s (16 k-points) and 26 s (75 k-points) on 4 vCPUs (AMD EPYC).", "r²SCAN single point with band energies, 2 runs (18 atoms, 32 k-points): 20 s (bands at 42 k-points) and 21 s (bands at 22 k-points) on 16 vCPUs (AMD EPYC).", "r²SCAN single point with band energies, 2 runs (18 atoms, 32 k-points, bands at 5 k-points): 20 to 22 s each on 4 vCPUs (AMD EPYC).", "HSE06 single point with band energies (18 atoms, 3×3×3 k-mesh, bands at 7 k-points): 65 s on 32 vCPUs (AMD EPYC).", "r²SCAN+SOC single point with band energies (18 atoms, 3×3×3 k-mesh, with a search for the band edges over many further k-points): 27 s on 16 vCPUs (AMD EPYC).", "r²SCAN+SOC ground state and band symmetries (18 atoms, 4×4×4 k-mesh): 3.7 min on 16 vCPUs (AMD EPYC).", "r²SCAN+SOC single point with independent-particle optics (18 atoms, 32 k-points, 864-point k-mesh for the optics, 336 empty bands): 64 min on 32 vCPUs (AMD EPYC).", "r²SCAN single point with independent-particle optics, 2 runs (18 atoms, 168 empty bands): 3.0 min (32 k-points, 864-point k-mesh for the optics) and 9.3 min (75 k-points, k·p interpolation between the k-points) on 16 vCPUs (AMD EPYC).", "Together these used 39 vCPU-hours."]}}